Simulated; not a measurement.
{"formula": "PtCuGa2", "space_group": "P-1", "property": "optical response and colour of a metal", "method": {"name": "r²SCAN", "program": "dft", "known_error": "In our tests on 21 metals, its reflectance near 633 nm missed the measured one by 4 percentage points in the median, but by 19 to 28 in copper, TiN and AuAl₂, and in an earlier test by 38 in VN."}, "notes": ["The spectrum is that of independent particles, without local fields or spin–orbit coupling. The free electrons' damping isn't calculated, but taken as 0.1 eV. The transitions between bands are smeared by 0.1 eV, and their lifetimes, which would smooth peaks and dips, are left out.", "A reflectance is a flat surface's at normal incidence, and the colour is that of its mirror reflection in daylight. They and ε are means over polarisations. The film is free-standing and has that mean ε, and the sunlight is AM1.5G. The sphere is far smaller than the wavelength, and a value for a range is a mean over photon energy.", "r²SCAN puts the filled d bands of Cu too high, so any transitions from them begin too low, in a true metal by some tenths of an eV.", "The lowest plasmon is taken as the first energy at which ε₁ rises through zero with an ε₂ under 2, or under 5 if that zero is sharp. The strongest peak of energy loss can lie far higher. Over 8 eV ε₁ often grazes zero, so the plasmon can be many eV wide, and another zero could have counted. Its energy hasn't been tested against measurement."], "values": {"unscreened_plasma_energy_of_free_electrons_eV": 5.73, "least_unscreened_plasma_energy_over_polarisations_eV": 5.39, "polarisation_of_plasmon_and_onset": "in the direction in which the crystal conducts best", "lowest_plasmon_eV": 14.65, "interband_onset_eV": null, "reflectance_percent": {"450 nm": 55, "550 nm": 61, "633 nm": 63, "650 nm": 63}, "permittivity_at_633_nm": {"ε1": -8.0, "ε2": 18}, "interband_ε2": {"0.5 eV": 82, "0.75 eV": 58, "1 eV": 41, "1.25 eV": 32, "1.5 eV": 24, "2 eV": 17, "3 eV": 12, "5 eV": 7.6}, "plasmonic_quality_−ε1/ε2_at_633_nm": 0.44, "colour_CIELAB": {"L*": 82, "a*": 0, "b*": 5, "C*": 5}, "sunlight_absorbed_by_an_opaque_piece_percent": 33, "daylight_through_a_10_nm_film_percent": 26, "width_of_hyperbolic_range_eV": 0.0, "absorption_of_a_small_sphere_in_water_um2_per_um3": {"400 to 700 nm": 18, "700 to 1350 nm": 4.1}, "mean_interband_ε2_from_800_to_2500_nm": 45}, "structure": {"cell": {"a": 4.544, "b": 4.744, "c": 6.507, "alpha": 72.76, "beta": 70.54, "gamma": 72.67}, "sites": [["Pt", "2i", 0.2249, 0.1475, 0.1743], ["Cu", "2i", 0.271, 0.1264, 0.6467], ["Ga", "2i", 0.2209, 0.6847, 0.5043], ["Ga", "2i", 0.2241, 0.7104, 0.0157]], "relaxed_in": "r²SCAN", "starting_structure": "a calculated one from the Alexandria database"}, "ground_state": {"method": "r²SCAN", "program": "dft", "energy_above_hull_meV_per_atom": 112, "magnetic_order": "none"}, "notes_on_the_results": {"notes": ["The free electrons' plasma energy is 5.73 eV (6.2 at 40° from c, 5.6 at 46° from b and 5.4 at 42° from a). The plasmon is given for light polarised in the direction in which the crystal conducts best. With the transitions between bands, the lowest plasmon lies at 14.65 eV, where that polarisation's ε₁ rises through zero and ε₂, with the free electrons' part, is 1.2.", "For light polarised in the direction in which the crystal conducts best, the ε₂ of the transitions between bands is already over 1 at 0.3 eV, the lowest energy that is looked at, so no onset is given. A clear window, in which it stays under 1 just above the plasmon, is looked for only where the plasmon lies under 5 eV.", "At 633 nm, by axis, ε is −12 + 15i at 48° from b, −11 + 20i at 17° from c and −0.85 + 19i at 33° from a. Depending on the polarisation, the reflectance runs from 54 to 68%, a contrast of 14 points.", "The absorption of a small sphere of it in water has no strong, clear peak between 0.5 and 5 eV, but rises to 65 μm² per μm³ by 5 eV. The sphere's plasmon needs ε₁ near −3.5 and a small ε₂.", "From 2.46 eV to 2.73 eV, ε₁ is negative for one polarisation and positive for another. But to count as hyperbolic it has to be larger in size than ε₂ in both, and no such range is 0.05 eV wide. Within that stretch it comes nearest at 2.60 eV, where ε is −7.8 + 11i at 37° from c and 0.49 + 16i at 14° from a."]}, "run_times": {"this_property": ["r²SCAN single point with independent-particle optics (8 atoms, 528 k-points, 113 bands, k·p interpolation between the k-points): 65 s on 16 vCPUs (Intel Xeon)."]}}